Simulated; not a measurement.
{"formula": "Ta(O2)F5", "space_group": "Imm2", "property": "band gap", "method": {"name": "HSE06, without phonons or spin–orbit coupling, but for the values that name the coupling", "program": "dft", "known_error": "We have no test on such magnets, and in our tests on 44 magnetic insulators of 3d metals HSE06 missed the measured gap by 0.7 eV on average."}, "notes": ["Whether the gap is direct is judged in the zone of the magnetic cell, which is twice as large as the crystal's primitive cell and folds its bands.", "That is with the moments along c, and is only an estimate, since a magnet's band edges may be other states in the two methods.", "The remaining notes are on the crystal's structure and ground state.", "r²SCAN+rVV10 can choose the wrong magnetic order, or give one to a crystal that really has none."], "structure": {"cell": {"a": 7.182, "b": 8.109, "c": 4.161}, "sites": [["Ta", "2a", 0, 0, 0], ["O", "2b", 0, 0.5, 0.0854], ["O", "2b", 0, 0.5, 0.7954], ["F", "2a", 0, 0, 0.4587], ["F", "8e", 0.1803, 0.1599, 0.9228]], "relaxed_in": "r²SCAN+rVV10", "starting_structure": "a calculated one from the Alexandria database"}, "values": {"band_gap_eV": 4.86, "gap_type": "direct", "least_direct_gap_eV": 4.86, "band_gap_with_spin_orbit_eV": 4.73, "sizes_of_the_largest_moments_within_atomic_spheres_μB": {"O": 0.57}}, "ground_state": {"method": "r²SCAN+rVV10", "program": "dft", "energy_above_hull_meV_per_atom": 80, "band_gap_eV": 3.29, "band_gap_with_spin_orbit_eV": 3.15, "magnetic_order": "antiferromagnetic"}, "notes_on_the_results": {"notes": ["The gap with spin–orbit coupling is HSE06's, less the 0.13 eV that the coupling takes from the gap in r²SCAN+rVV10 on this structure."]}, "run_times": {"this_property": ["HSE06 single point with band energies (16 atoms, 30 k-points, bands at 5 k-points, spin-polarised): 59 s on 16 vCPUs (AMD EPYC)."]}}